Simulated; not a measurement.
{"material": "amorphous Si₆₃C₂₃H₁₄ at 2.222 g/cm³", "family": "covalent amorphous films", "design": {"base": "Si", "second": "H", "second_percent": 14, "third": "C", "third_percent": 23, "fourth": null, "fourth_percent": 0, "packing": 94}, "nominal_atomic_percent": {"C": 23.0, "H": 14.0, "Si": 63.0}, "method": "One cell of this glass, which learned potentials quenched from the melt and DFT then relaxed. One cell's values scatter about the glass's. Springs hindered gas molecules from forming while it was hot, and where there is Si they also hinder any O from bonding to C or H. The density is an input. So fast a quench leaves far more dangling bonds than a real film has, and the composition may really crystallise or unmix. VASP then calculated the cells in r²SCAN+rVV10 at one k-point, without spin. A cell counts as relaxed if no force is over 0.15 eV/Å. A learned potential proposes how the ions follow a strain or a field, and directions in which it slides are pinned. That can leave one cell's modulus a fifth too high. The moduli are Voigt's averages, an upper bound. Neighbours are counted within 0.4 Å of the sum of their covalent radii but not across four-membered rings, and their means are over the atoms other than hydrogen. The mean bond length averages each kind of bond's median, and leaves out bonds to hydrogen. The formation energy is from the elements' crystals and molecules, whose runs had their own cutoff and k-meshes, with no correction. The electrons' responses are plain r²SCAN's. The spectrum is of independent electrons on a finer mesh, with the empty bands raised by HSE06's shift. The index is at 633 nm, from ε∞ in a finite field, with that spectrum's dispersion. A defect's absorption can pull a cell's index below √ε∞.", "check_against_measurements": {"summary": "Against measurements on deposited films, at their measured densities, this method's mean error, and its root-mean-square error in a change, were: Young's modulus 15% high and 31% (9 cases, and 4 with no value); index 31% high and 76% (10 cases, and 7 with no value); dielectric constant κ 4% low and 23% (13 cases, and 1 with no value). Over amorphous materials of all sorts, they were 1% high and 2% for 50 bond lengths, and 1% high and 13% for 53 coordination numbers. The index did no better than predicting no change. No formation energy or thermal conductivity was compared.", "properties": {"Young's modulus": {"bar": "missed, with an error in a change of 31%, against a bar of 22% and 143% for predicting no change", "least_change_taken_as_resolved": "37%"}, "dielectric constant κ": {"bar": "missed, with an error in a change of 23%, against a bar of 15% and 40% for predicting no change", "least_change_taken_as_resolved": "27%"}, "mean bond length": {"bar": "missed, with an error in a change of 2.7% among films, against a bar of 2% and 22% for predicting no change", "least_change_taken_as_resolved": "4%"}, "mean coordination number": {"bar": "missed, with an error in a change of 13% (15% among films), against a bar of 10% and 69% for predicting no change", "least_change_taken_as_resolved": "17%"}}, "failed": {"refractive index": "an error in a change of 76%, against a bar of 3.5% and 18% for predicting no change"}}, "atoms_in_the_cell": {"C": 26, "H": 16, "Si": 72}, "density_g_per_cm3": 2.222, "youngs_modulus_gpa": 120.647, "mean_coordination": 3.908, "mean_bond_length_angstrom": 2.125, "formation_energy_ev_per_atom": 0.208, "pressure_gpa": -4.402, "static_dielectric_constant": 13.207, "refractive_index": 3.371, "bulk_modulus_gpa": 62.86, "shear_modulus_gpa": 51.117, "electronic_dielectric_constant": 10.295, "hse06_gap_between_levels_at_gamma_ev": 0.953, "failures": [], "structure_from_the_learned_potential": {"cubic_cell_side_angstrom": 12.066, "positions_angstrom": {"C": [[7.562, 1.861, 6.348], [5.452, 11.966, 9.641], [5.75, 6.869, 10.418], [9.802, 3.456, 11.07], [7.966, 1.513, 3.181], [6.011, 2.829, 1.822], [8.69, 5.689, 9.333], [7.701, 1.285, 11.979], [9.99, 2.649, 8.126], [10.39, 0.552, 10.505], [10.45, 1.661, 1.484], [11.792, 5.502, 9.986], [4.793, 2.329, 11.333], [7.053, 4.491, 11.606], [4.18, 5.2, 0.542], [11.916, 4.386, 0.819], [7.544, 7.257, 4.542], [10.23, 2.571, 4.769], [0.611, 2.651, 10.348], [8.838, 4.277, 1.876], [5.875, 11.657, 2.052], [7.193, 2.41, 9.452], [8.942, 4.91, 6.238], [9.764, 6.38, 0.057], [6.847, 6.889, 1.378], [7.074, 4.081, 4.436]], "H": [[0.626, 0.342, 2.422], [8.226, 10.952, 9.945], [0.021, 6.541, 10.166], [2.721, 0.982, 5.357], [3.604, 6.676, 4.938], [3.588, 10.335, 1.338], [10.891, 9.067, 1.949], [8.848, 8.249, 2.166], [5.873, 8.779, 3.018], [2.207, 11.972, 3.332], [9.388, 11.289, 0.676], [5.599, 10.412, 7.324], [1.368, 7.127, 11.297], [3.682, 11.799, 7.516], [4.522, 7.964, 0.6], [6.287, 5.768, 6.433]], "Si": [[7.958, 10.615, 4.601], [5.095, 0.293, 3.695], [10.017, 5.293, 10.614], [10.798, 2.325, 9.923], [10.406, 5.765, 5.39], [3.217, 9.144, 10.287], [9.204, 11.815, 9.218], [11.781, 7.278, 6.645], [10.847, 9.08, 3.449], [5.465, 3.758, 0.325], [6.9, 10.182, 2.517], [9.531, 8.133, 11.452], [10.454, 10.498, 7.803], [8.089, 5.564, 0.754], [3.526, 8.159, 8.011], [7.579, 8.635, 5.866], [9.591, 4.632, 7.935], [4.46, 2.342, 2.781], [7.501, 3.336, 2.822], [11.573, 9.396, 11.368], [0.776, 8.26, 4.299], [9.475, 0.603, 0.12], [1.039, 3.528, 6.789], [6.916, 1.166, 1.618], [5.927, 3.627, 8.698], [8.736, 7.63, 9.271], [1.544, 8.458, 11.946], [0.72, 4.386, 11.154], [11.33, 6.121, 1.266], [7.84, 8.533, 1.063], [10.253, 3.413, 0.841], [5.167, 10.441, 10.632], [1.78, 2.734, 8.868], [5.315, 6.756, 0.244], [1.403, 8.877, 7.463], [11.12, 2.102, 6.524], [0.922, 3.754, 2.277], [6.225, 1.255, 10.579], [7.18, 0.746, 4.787], [5.733, 8.904, 7.457], [5.749, 2.38, 6.742], [0.28, 1.523, 1.592], [11.988, 11.627, 10.768], [11.469, 11.695, 6.081], [6.227, 7.163, 3.176], [8.015, 2.979, 11.057], [1.299, 1.313, 11.58], [8.522, 3.244, 5.444], [3.935, 6.893, 9.876], [9.81, 1.323, 3.28], [11.867, 5.245, 8.064], [2.959, 11.781, 4.598], [6.869, 5.393, 9.947], [4.563, 11.298, 0.737], [4.315, 5.818, 3.942], [0.171, 9.916, 9.156], [2.923, 5.368, 2.061], [3.056, 5.044, 11.039], [10.184, 11.203, 4.196], [1.392, 10.262, 5.564], [4.903, 0.408, 8.04], [7.396, 5.612, 5.454], [9.319, 7.332, 3.92], [8.343, 1.656, 8.137], [9.956, 5.356, 2.929], [11.419, 3.995, 4.221], [5.178, 3.688, 4.689], [9.609, 8.419, 7.235], [6.495, 8.476, 9.687], [3.574, 1.399, 0.392], [1.348, 7.283, 2.014], [3.926, 3.18, 9.862]]}}, "structure_relaxed_by_dft": {"cubic_cell_side_angstrom": 12.066, "positions_angstrom": {"C": [[7.448, 1.855, 6.367], [5.26, 0.025, 9.58], [5.797, 6.909, 10.489], [9.822, 3.432, 11.056], [7.966, 1.485, 3.19], [6.027, 2.82, 1.829], [8.702, 5.693, 9.346], [7.68, 1.273, 11.953], [9.925, 2.627, 8.132], [10.377, 0.537, 10.498], [10.458, 1.62, 1.479], [11.812, 5.477, 9.94], [4.781, 2.415, 11.331], [7.085, 4.497, 11.638], [4.203, 5.247, 0.604], [11.959, 4.332, 0.773], [7.581, 7.266, 4.558], [10.217, 2.524, 4.802], [0.702, 2.585, 10.225], [8.908, 4.234, 1.907], [5.873, 11.647, 2.061], [7.156, 2.465, 9.449], [8.905, 4.878, 6.238], [9.798, 6.355, 0.071], [6.902, 6.881, 1.414], [7.062, 4.085, 4.422]], "H": [[0.652, 0.319, 2.402], [8.211, 10.909, 9.966], [0.027, 6.521, 10.145], [2.524, 0.996, 5.035], [3.671, 6.72, 5.004], [3.582, 10.357, 1.274], [10.944, 9.064, 1.933], [8.89, 8.315, 2.169], [5.879, 8.803, 3.054], [2.291, 11.649, 3.131], [9.342, 11.255, 0.657], [5.687, 10.449, 7.4], [1.35, 7.111, 11.244], [3.733, 11.706, 7.276], [4.589, 8.025, 0.717], [6.251, 5.813, 6.406]], "Si": [[7.966, 10.611, 4.627], [5.069, 0.298, 3.712], [10.038, 5.275, 10.612], [10.81, 2.296, 9.891], [10.376, 5.691, 5.36], [3.277, 9.138, 10.353], [9.158, 11.807, 9.228], [11.791, 7.319, 6.601], [10.879, 9.083, 3.435], [5.482, 3.79, 0.351], [6.907, 10.178, 2.518], [9.552, 8.118, 11.463], [10.433, 10.487, 7.827], [8.137, 5.537, 0.791], [3.54, 8.196, 8.062], [7.577, 8.635, 5.905], [9.566, 4.615, 7.941], [4.453, 2.342, 2.761], [7.526, 3.319, 2.829], [11.552, 9.411, 11.359], [0.793, 8.235, 4.338], [9.456, 0.58, 0.105], [0.844, 3.487, 6.845], [6.924, 1.157, 1.611], [5.935, 3.739, 8.705], [8.747, 7.638, 9.278], [1.518, 8.441, 11.899], [0.767, 4.327, 11.07], [11.363, 6.067, 1.243], [7.861, 8.536, 1.069], [10.282, 3.37, 0.814], [5.142, 10.546, 10.567], [2.107, 2.381, 8.733], [5.347, 6.807, 0.302], [1.39, 8.879, 7.496], [11.038, 2.026, 6.573], [0.935, 3.722, 2.274], [6.147, 1.303, 10.539], [7.14, 0.727, 4.802], [5.741, 8.959, 7.51], [5.606, 2.472, 6.772], [0.292, 1.496, 1.566], [12.0, 11.621, 10.732], [11.46, 11.657, 6.104], [6.284, 7.152, 3.192], [8.012, 2.97, 11.053], [1.317, 1.295, 11.546], [8.475, 3.216, 5.451], [3.981, 6.916, 9.925], [9.808, 1.309, 3.28], [11.803, 5.285, 8.004], [2.918, 11.724, 4.482], [6.9, 5.425, 9.989], [4.583, 11.318, 0.709], [4.322, 5.86, 3.967], [0.169, 9.926, 9.162], [2.928, 5.407, 2.091], [3.07, 5.124, 11.088], [10.202, 11.192, 4.182], [1.409, 10.255, 5.598], [4.251, 0.705, 8.194], [7.384, 5.606, 5.455], [9.342, 7.31, 3.872], [8.263, 1.656, 8.159], [10.008, 5.362, 2.945], [11.623, 3.883, 4.463], [5.181, 3.7, 4.676], [9.62, 8.409, 7.229], [6.51, 8.536, 9.737], [3.596, 1.412, 0.354], [1.347, 7.288, 1.983], [3.944, 3.373, 9.875]]}}, "run_times": ["melt and quenches on learned NEPs in LAMMPS, and an anneal on PET-MAD-S 1.6, 6 runs (113 to 114 atoms): 3,546 to 5,545 s each on 4 vCPUs (AMD EPYC, Intel Xeon).", "r²SCAN+rVV10 relaxation in VASP, 6 runs (113 to 114 atoms): 397 to 948 s each on 16 vCPUs (AMD EPYC, Intel Xeon).", "r²SCAN response to a field in VASP, with no result, 2 runs: 58 to 70 s each on 16 vCPUs (Intel Xeon).", "r²SCAN+rVV10 elastic constants in VASP, 6 runs (113 to 114 atoms): 725 to 1,796 s each on 16 vCPUs (AMD EPYC, Intel Xeon).", "HSE06 levels in VASP, 4 runs (113 to 114 atoms): 88 to 147 s each on 16 vCPUs (AMD EPYC, Intel Xeon).", "r²SCAN optical spectrum in VASP, 4 runs (113 to 114 atoms): 326 to 613 s each on 16 vCPUs (AMD EPYC, Intel Xeon).", "r²SCAN response to a field in VASP, 2 runs (113 to 114 atoms): 1,040 to 1,189 s each on 16 vCPUs (AMD EPYC, Intel Xeon).", "r²SCAN+rVV10 force constants in VASP, 2 runs (113 to 114 atoms): 672 to 820 s each on 16 vCPUs (AMD EPYC)."]}